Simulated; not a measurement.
{"title": "Selective deposition: binding and first reactions of SiMe₂(C₂H₄CF₃)(NMe₂) [(dimethylamino)dimethyl(3,3,3-trifluoropropyl)silane] on bare Cu(111)", "notation": "A star marks what is bound to the surface. Me is methyl, C₂H₄CF₃ is 3,3,3-trifluoropropyl and NMe₂ is dimethylamido.", "series": [{"series": "Selective deposition: SiMe₂(C₂H₄CF₃)(NMe₂) [(dimethylamino)dimethyl(3,3,3-trifluoropropyl)silane] on each surface", "what_changes": "the surface"}, {"series": "Selective deposition: each inhibitor on bare Cu(111)", "what_changes": "the inhibitor"}], "method": {"slab": "The slab was cut from the bulk crystal, with 4 atomic layers. The lowest 2 are held at the bulk's places. For this record DFT relaxed all but the 32 held atoms of the slab's 64 (Cu₆₄), in a periodic cell of 10.07 by 10.07 Å at 120° (0.88 nm²) that is 27.5 Å high.", "dft": "Plane-wave PAW DFT, with a cutoff of 570 eV (around which the plane waves fade out), a 4×4 mesh of k-points shifted from Γ by 0.5 and 0.5 of a step, Gaussian smearing of 0.2 eV and a dipole correction. Each gas is one molecule in a box, at the same cutoff. Structures were converged on r²SCAN+rVV10's own forces, to 0.03 eV/Å unless a doubt says otherwise, by our optimiser, in which a learned potential only chooses the next point. Each energy is then a single point with a search for lower electronic states, magnetic ones included. The values in optB88-vdW, rev-vdW-DF2 and RPBE are such single points on r²SCAN+rVV10's structures, and not those methods' own minima or saddles. RPBE has no dispersion term, so can put a state that dispersion binds, as it does a large adsorbed molecule, far too high.", "search_for_poses": "Poses of the whole molecule were proposed by the learned potential PET-MAD-S 1.6.0 and another learned potential, from 240 starts and by brief heating. DFT relaxed 6 of the lowest. The bound state is the lowest that stayed whole, of those and of the reactions' own starts, and a lower one may exist.", "search_for_reactions": "The sorts of reaction were chosen by rule, from the molecule's groups and the face's sites. Each was searched with the potential PET-MAD (PET-MAD-S 1.6, learned from r²SCAN without spin), with D3(BJ) added, from many docked starts at a few sites of each kind and from the lowest poses, by climbing from half-made bonds and by driving them. DFT followed the likeliest paths of the likeliest sorts, going by their tops and by how firmly their products are held. A product is its own path's, and a lower one may lie at another site. A saddle has a negative curvature in DFT, and was followed down on both sides. No barrier was searched for between the gas, the bound state and a path's own start. A lower path, or another reaction altogether, may exist.", "warnings": "The optimiser's points go through the program's interface for dynamics, which can warn of a trajectory's energy whenever the search jumps to an unrelated structure. A real change of electronic state at a given structure shows against its single point, and is then listed as a doubt.", "states": "All of these are r²SCAN+rVV10's, unless a key names another method. An atom's number is its place in the cell, and a bonded neighbour is any atom within about 1.3 times the sum of the covalent radii, which at a saddle can be a mere contact. Energies count from the surface before the step, with any arriving gas far away. An imaginary wavenumber is from DFT's curvature along a direction that the optimiser's model gave, so its size is a lower limit. Where a molecule has no bound empty level, its LUMO is a state of its box. A d band's centre is taken from 10 eV below the Fermi level to 5 eV above. The dipole is the whole cell's, and is positive where its positive end is on top. Lists of vibrations hold the other atoms still, and so can give a smaller imaginary one. Positions are those of the molecule and the atoms that hold it, with the vacuum along +z."}, "known_errors": ["This method's transition states missed our check against measurements: r²SCAN+rVV10 put 18 of 19, mostly of small molecules on silicon and metals, lower against the gas than experiments do, and was off by 0.38 eV on average (76% of their mean size, or 3.7 decades in a rate at 250 °C), and rev-vdW-DF2 by 0.30 eV (59%). A second check judged r²SCAN+rVV10's mean errors by pass marks that we fixed beforehand. Its measurements are mostly of small molecules, and its desorptions mostly of weakly bound ones, near 200 K. The 55 free-energy barriers to desorption from metals were 22% off, mostly too high, which passes, but is no better than guessing one value for all (rev-vdW-DF2 was 30% off, mostly too low, and misses). Without Au and Ag r²SCAN+rVV10's error is 32%, which would miss. The 31 on bare oxides and graphite were 18% off, which passes (rev-vdW-DF2 was 29% off, and misses). The 20 prefactors of desorption were 1.5 decades off, mostly too high, which only just passes, but is no better than guessing one value for all. The 16 free-energy barriers to a first reaction on metals were 26% off, mostly too low, which misses (rev-vdW-DF2 was 26% off, mostly too low, and misses). The 14 free-energy barriers to a layer's decomposition on metals were 51% off, mostly too high, which misses, and is no better than guessing one value for all (rev-vdW-DF2 was 50% off, and misses). The worst was four times too high, in a perfect layer that left its fragments no free site, and 3 more layers gave no value. The 10 chances that a precursor reacts at a collision were 4.2 decades off, too high in 8, which misses, and is no better than guessing one value for all (rev-vdW-DF2 was 4.0 decades off, too high in 8, and misses). About half of those references are our estimates from the dose that saturates a face, whereas the calculation is for its best site. The 12 chances that H₂ or CH₄ reacts at a collision with a metal were 1.6 decades off, too high in 12, which passes (rev-vdW-DF2 was 1.0 decades off, too high in 10, and passes). The 43 full layers' densities were 27% off, which misses. On metals the outcome was right for 42 of 43 molecules that react on heating, and 18 of 27 that leave whole, which misses. Another 5 of its slowest cases hadn't ended. No rate was checked for a precursor of Mo, Ru or Hf, on a native oxide, or for any precursor on a layer.", "In r²SCAN+rVV10, 39 bound states moved by 0.02 eV on average (1% of the binding), and by 0.2 eV at most. The tops of 34 fastest reactions moved by 0.11 eV (11% of the barrier): four were lower by 0.1 to 0.5 eV, and three were higher, the worst by 0.8 and 1.2 eV. Once a slower reaction's top fell by 0.5 eV, which made it the fastest. Both searches share their potentials and their rules for sites, so they can miss the same path.", "Outside the rates, energies are electronic ones, extrapolated to no smearing, with no zero-point, thermal or entropy terms and no spin–orbit coupling. They hold for this slab and coverage, and the slab's size wasn't varied for this case.", "The face is one ideal slab, without steps, defects or impurities other than any that its description names, and it carries one such molecule in each cell.", "These are calculated steps on ideal slabs, and no forecast of whether or where a film grows, even where the methods agree. A rule that we built on such steps called 22 of 50 published cases of selective deposition rightly (44%), where always saying “no selectivity” gets 25."], "doubts": ["Some of these results are doubtful; see the notes after them."], "binding": {"value": {"quantity": "adsorption energy, which is negative where it binds. With its sign turned it's the barrier to desorption, if none lies in the way of adsorption", "eV": {"r²SCAN+rVV10": -1.13, "optB88-vdW": -1.02, "rev-vdW-DF2": -0.79, "RPBE": 1.01}, "agreement": "The slab's 3 methods with dispersion agree on the sign, and span 0.34 eV, or 30% of r²SCAN+rVV10's value. RPBE, without dispersion, has the opposite sign to r²SCAN+rVV10."}, "relaxed_poses_above_the_lowest_in_r²SCAN+rVV10_eV": "0.00, 0.00, 0.00, 0.02, 0.02, 0.18. These are the relaxations' own energies, before any search for a lower magnetic state.", "held_by": "no bond or hydrogen bond, going by distances", "shortest_distances_Å": {"its N to the face's Cu": 2.35}, "its_most_stretched_bond": "Si–N, by 4%", "states": {"the surface alone": {"bonded_neighbours_Å": {"Cu49": "9 Cu at 2.50 to 2.52", "Cu53": "9 Cu at 2.50 to 2.52"}, "bader_charges_e": {"Cu49": -0.03, "Cu53": -0.03}, "work_function_eV": 4.93, "d_band_centres_from_the_fermi_level_eV": {"Cu49": -2.64, "Cu53": -2.64}, "dipole_e_Å": 0.0}, "the free molecule": {"bonded_neighbours_Å": {"Si65": "N85 1.73, C70 1.87, C66 1.87, C79 1.88", "H71": "C70 1.09", "N85": "C86 1.45, C84 1.45, Si65 1.73"}, "bader_charges_e": {"Si65": 3.01, "H71": 0.0, "N85": -1.52}, "homo_lumo_gap_eV": {"r²SCAN+rVV10": 4.96}}, "the bound molecule": {"bonded_neighbours_Å": {"Cu49": "9 Cu at 2.54 to 2.69", "Cu53": "9 Cu at 2.47 to 2.54", "Si65": "N85 1.79, C70 1.86, C66 1.87, C79 1.88", "H71": "C70 1.10", "N85": "C86 1.48, C84 1.48, Si65 1.79"}, "bader_charges_e": {"Cu49": 0.14, "Cu53": -0.02, "Si65": 2.98, "H71": 0.01, "N85": -1.43, "sum over the atoms from the gas": -0.04}, "work_function_eV": 3.8, "dipole_e_Å": 0.56}}, "vibrations": {"method": "r²SCAN+rVV10, harmonic, with imaginary wavenumbers written as negative", "moving_atoms": "C7H16F3NSi", "zero_point_energy_less_the_reactants_eV": 0.0, "wavenumbers_per_cm": [3107, 3093, 3090, 3085, 3070, 3058, 3048, 3035, 3016, 3004, 3000, 2992, 2962, 2946, 2942, 2936, 1490, 1477, 1471, 1456, 1453, 1451, 1448, 1441, 1429, 1426, 1415, 1413, 1372, 1323, 1275, 1267, 1252, 1241, 1210, 1206, 1160, 1126, 1103, 1102, 1053, 1040, 1039, 919, 897, 848, 838, 807, 785, 747, 736, 696, 674, 647, 630, 592, 548, 528, 423, 405, 370, 362, 327, 292, 287, 259, 246, 237, 215, 202, 181, 176, 155, 145, 131, 106, 79, 73, 68, 46, 42, 33, 30, 17]}, "positions_Å": "Cu49 0.00 5.82 12.41; Cu53 2.52 5.81 12.12; Si65 1.19 5.54 15.72; C66 0.81 5.88 17.53; H67 0.71 6.94 17.74; H68 1.64 5.50 18.14; H69 -0.10 5.38 17.88; C70 2.62 6.64 15.26; H71 3.16 6.30 14.38; H72 2.31 7.68 15.07; H73 3.33 6.67 16.09; F74 2.81 1.59 17.26; C75 3.32 1.96 16.06; F76 4.64 1.67 16.10; F77 2.76 1.14 15.14; C78 3.07 3.41 15.77; C79 1.59 3.72 15.55; H80 3.51 3.97 16.60; H81 3.66 3.66 14.87; H82 1.29 3.35 14.56; H83 0.99 3.17 16.28; C84 -1.34 4.92 15.06; N85 -0.27 5.89 14.74; C86 -0.78 7.24 15.05; H87 -1.04 3.91 14.77; H88 -1.59 4.92 16.13; H89 -2.24 5.17 14.51; H90 -1.10 7.33 16.09; H91 -1.66 7.45 14.42; H92 -0.03 8.00 14.84"}, "reactions": [{"sort": "scission of one of its C–H bonds", "equation": "SiMe₂(C₂H₄CF₃)(NMe₂) → C₇H₁₅F₃NSi* + H*, by C–H scission", "reacting_bonds": {"where_the_path's_search_began": "at a C bonded to three H and one N, over one Cu atom", "bonds_to_break": ["C84–H87"], "pairs_that_the_search_drew_together": ["H87–Cu60", "C84–Cu60"]}, "outcome": "One saddle was found on the path.", "doubts": ["Some of these results are doubtful; see the notes after them."], "values": [{"quantity": "barrier, from the bound molecule to the highest saddle", "eV": {"r²SCAN+rVV10": 1.01, "optB88-vdW": 0.96, "rev-vdW-DF2": 0.89, "RPBE": 0.55}, "agreement": "The slab's 3 methods with dispersion span 0.12 eV, or 12% of r²SCAN+rVV10's value."}, {"quantity": "energy of the highest saddle, from the reactants apart", "eV": {"r²SCAN+rVV10": -0.12, "optB88-vdW": -0.06, "rev-vdW-DF2": 0.1, "RPBE": 1.55}, "agreement": "The slab's 3 methods with dispersion disagree on the sign, and span 0.22 eV, or 183% of r²SCAN+rVV10's value. RPBE, without dispersion, has the opposite sign to r²SCAN+rVV10."}, {"quantity": "reaction energy with all the products on the surface, from the reactants apart", "eV": {"r²SCAN+rVV10": -0.41, "optB88-vdW": -0.24, "rev-vdW-DF2": -0.08, "RPBE": 1.52}, "agreement": "The slab's 3 methods with dispersion agree on the sign, and span 0.33 eV, or 80% of r²SCAN+rVV10's value. RPBE, without dispersion, has the opposite sign to r²SCAN+rVV10."}], "states": [{"state": "the path's start", "is": "a minimum", "energy_eV": -1.07, "lengths_Å": {"C84–H87": 1.1, "H87–Cu60": 2.42, "C84–Cu60": 3.06}, "bonded_neighbours_Å": {"Cu60": "9 Cu at 2.46 to 2.56", "C84": "H88 1.09, H87 1.10, H89 1.10, N85 1.48", "H87": "C84 1.10"}, "bader_charges_e": {"Cu60": -0.01, "C84": 0.32, "H87": 0.01, "sum over the atoms from the gas": -0.05}, "work_function_eV": 3.83, "dipole_e_Å": 0.54}, {"state": "the saddle", "is": "a saddle", "energy_eV": -0.12, "lengths_Å": {"C84–H87": 2.1, "H87–Cu60": 1.7, "C84–Cu60": 2.86}, "imaginary_wavenumber_per_cm": 36, "bonded_neighbours_Å": {"Cu60": "H87 1.70, 9 Cu at 2.52 to 2.55", "C84": "H88 1.08, H89 1.09, N85 1.32", "H87": "Cu60 1.70, Cu56 1.74, Cu55 1.77"}, "bader_charges_e": {"Cu60": 0.07, "C84": 0.58, "H87": -0.29, "sum over the atoms from the gas": 0.12}, "work_function_eV": 3.06, "dipole_e_Å": 0.91, "other_bonds_since_the_reactants": "Cu55–H87 and Cu56–H87 formed"}, {"state": "the path's end", "is": "a minimum", "energy_eV": -0.41, "lengths_Å": {"C84–H87": 2.86, "H87–Cu60": 1.76, "C84–Cu60": 2.18}, "bonded_neighbours_Å": {"Cu60": "H87 1.76, C84 2.18, 9 Cu at 2.47 to 2.76", "C84": "H88 1.09, H89 1.09, N85 1.39, Cu60 2.18", "H87": "Cu56 1.68, Cu55 1.69, Cu60 1.76"}, "bader_charges_e": {"Cu60": 0.17, "C84": 0.3, "H87": -0.31, "sum over the atoms from the gas": -0.3}, "work_function_eV": 3.75, "dipole_e_Å": 0.58, "other_bonds_since_the_reactants": "Cu55–H87 and Cu56–H87 formed"}], "vibrations_at_its_top": {"method": "r²SCAN+rVV10, harmonic, with imaginary wavenumbers written as negative", "moving_atoms": "C7H16F3NSi", "zero_point_energy_less_the_reactants_eV": -0.16, "wavenumbers_per_cm": [3247, 3123, 3112, 3107, 3100, 3099, 3072, 3068, 3059, 3021, 3010, 2992, 2989, 2954, 2922, 1538, 1478, 1472, 1456, 1450, 1448, 1441, 1439, 1431, 1422, 1382, 1373, 1319, 1282, 1275, 1268, 1251, 1222, 1207, 1124, 1108, 1107, 1101, 1063, 1038, 976, 919, 910, 852, 844, 822, 810, 795, 755, 710, 705, 687, 662, 653, 616, 601, 588, 545, 526, 414, 393, 372, 357, 341, 239, 229, 218, 207, 190, 182, 173, 143, 135, 121, 101, 81, 74, 53, 47, 39, 29, 17, -4, -43]}, "positions_Å": {"the saddle": "Cu55 5.02 1.46 12.16; Cu56 3.76 3.64 12.17; Cu60 6.29 3.64 12.19; Si65 3.81 2.17 16.40; C66 2.87 3.72 16.04; H67 3.32 4.61 16.48; H68 1.85 3.63 16.43; H69 2.77 3.89 14.96; C70 4.13 1.93 18.22; H71 4.69 1.02 18.43; H72 4.68 2.77 18.64; H73 3.17 1.85 18.75; F74 1.94 -1.61 17.34; C75 2.51 -1.77 16.12; F76 3.06 -3.00 16.11; F77 1.49 -1.79 15.24; C78 3.52 -0.70 15.83; C79 2.89 0.69 15.72; H80 4.26 -0.78 16.64; H81 4.03 -0.97 14.90; H82 2.60 0.88 14.67; H83 1.95 0.72 16.28; C84 5.81 3.45 15.01; N85 5.45 2.36 15.67; C86 6.35 1.22 15.63; H87 5.03 2.95 13.12; H88 5.17 4.32 15.00; H89 6.85 3.56 14.69; H90 6.22 0.60 16.52; H91 7.39 1.56 15.57; H92 6.15 0.62 14.73", "the path's end": "Cu55 5.03 1.45 12.15; Cu56 3.76 3.64 12.16; Cu60 6.34 3.66 12.45; Si65 5.29 2.92 16.22; C66 4.31 4.48 15.93; H67 4.84 5.37 16.27; H68 3.37 4.42 16.48; H69 4.06 4.61 14.87; C70 5.82 2.79 18.01; H71 6.39 1.88 18.22; H72 6.43 3.64 18.30; H73 4.94 2.77 18.66; F74 3.31 -1.05 17.21; C75 3.92 -1.08 16.00; F76 4.52 -2.28 15.90; F77 2.93 -1.05 15.08; C78 4.90 0.06 15.84; C79 4.22 1.43 15.83; H80 5.61 -0.06 16.67; H81 5.44 -0.12 14.91; H82 3.71 1.57 14.87; H83 3.44 1.45 16.60; C84 7.11 4.08 14.45; N85 6.79 3.02 15.28; C86 7.72 1.92 15.30; H87 4.92 2.85 13.09; H88 6.52 4.97 14.61; H89 8.18 4.31 14.45; H90 7.52 1.25 16.13; H91 8.75 2.29 15.37; H92 7.66 1.33 14.36"}, "notes_on_the_results": {"doubts": ["In the saddle the molecule comes within 2.9 Å of its periodic image, so the values are those of a crowded layer."]}}, {"sort": "scission of its Si–NMe₂ bond", "equation": "SiMe₂(C₂H₄CF₃)(NMe₂) → SiMe₂(C₂H₄CF₃)* + NMe₂*", "reacting_bonds": {"where_the_path's_search_began": "with only the ligand brought to a Cu atom bonded to nine Cu", "bonds_to_break": ["Si65–N85"], "pairs_that_the_search_drew_together": ["N85–Cu60"]}, "outcome": "One saddle was found on the path.", "doubts": ["Some of these results are doubtful; see the notes after them."], "values": [{"quantity": "barrier, from the bound molecule to the highest saddle", "eV": {"r²SCAN+rVV10": 1.8, "optB88-vdW": 1.88, "rev-vdW-DF2": 1.8, "RPBE": 2.17}, "agreement": "The slab's 3 methods with dispersion span 0.08 eV, or 4% of r²SCAN+rVV10's value."}, {"quantity": "energy of the highest saddle, from the reactants apart", "eV": {"r²SCAN+rVV10": 0.67, "optB88-vdW": 0.86, "rev-vdW-DF2": 1.02, "RPBE": 3.18}, "agreement": "The slab's 3 methods with dispersion agree on the sign, and span 0.35 eV, or 52% of r²SCAN+rVV10's value. RPBE, without dispersion, has the same sign as r²SCAN+rVV10."}, {"quantity": "reaction energy with all the products on the surface, from the reactants apart", "eV": {"r²SCAN+rVV10": -0.61, "optB88-vdW": -0.29, "rev-vdW-DF2": -0.14, "RPBE": 1.96}, "agreement": "The slab's 3 methods with dispersion agree on the sign, and span 0.47 eV, or 77% of r²SCAN+rVV10's value. RPBE, without dispersion, has the opposite sign to r²SCAN+rVV10."}], "states": [{"state": "the saddle", "is": "a saddle", "energy_eV": 0.67, "lengths_Å": {"Si65–N85": 2.42, "N85–Cu60": 1.98}, "imaginary_wavenumber_per_cm": 149, "bonded_neighbours_Å": {"Cu60": "N85 1.98, 9 Cu at 2.53 to 2.59", "Si65": "C70 1.89, C79 1.92, C66 1.94, Cu56 2.54", "N85": "C86 1.45, C84 1.46, Cu60 1.98"}, "bader_charges_e": {"Cu60": 0.21, "Si65": 2.32, "N85": -1.1, "sum over the atoms from the gas": -0.34}, "work_function_eV": 4.43, "dipole_e_Å": 0.25, "other_bonds_since_the_reactants": "Cu56–Si65 formed"}, {"state": "the path's end", "is": "a minimum", "energy_eV": -0.61, "lengths_Å": {"Si65–N85": 4.62, "N85–Cu60": 2.02}, "bonded_neighbours_Å": {"Cu60": "N85 2.02, 9 Cu at 2.52 to 2.62", "Si65": "C66 1.89, C70 1.90, C79 1.91, Cu51 2.41, Cu56 2.73, Cu55 2.88", "N85": "C84 1.46, C86 1.47, Cu64 2.01, Cu60 2.02"}, "bader_charges_e": {"Cu60": 0.19, "Si65": 2.15, "N85": -1.09, "sum over the atoms from the gas": -0.48}, "work_function_eV": 4.26, "dipole_e_Å": 0.34, "other_bonds_since_the_reactants": "Cu51–Si65, Cu55–Si65, Cu56–Si65 and Cu64–N85 formed"}], "notes_on_the_results": {"doubts": ["In the saddle the molecule comes within 2.8 Å of its periodic image, so the values are those of a crowded layer."]}}], "rates": {"about": "Rates are by transition-state theory, from each named method's energies on r²SCAN+rVV10's structures, with a value for each temperature. The spread is the range of the methods' logarithms. rev-vdW-DF2 and optB88-vdW are close kin, so their agreement shows little. Gases are ideal, with their translation, rigid rotation, symmetry number and spin. Calculated vibrations are r²SCAN+rVV10's harmonic ones, of the whole molecule and of the surface's light atoms that it engages. A small imaginary one counts as real, and any under 50 cm⁻¹ is raised to that. Estimated vibrations come from a rule of ours, which turns a gas's rigid motions into soft vibrations and is fitted to calculated ones, so their prefactors are only typical ones. On 919 calculated states, most of them outside that fit, it misses the free energy's thermal part by 12% on average (about 13-fold in a rate at 280 °C), and by far more with bulky ligands, so it's shifted to match a like calculated state where there is one. Every site is taken to cover 0.2 nm², to match the calculated one, to ignore its neighbours and to trap each molecule that strikes it while it's empty. Desorption follows from that by detailed balance. “At once” marks a constant over kT/h, about 10¹³ s⁻¹, where this theory fails and no spread is given. A reaction's rate is how fast an unreacted site is converted for good, if that were its only reaction. A product can fall back until its by-product leaves, or until a further step uses it up, which is assumed to take a second. Only the time that a site spends unreacted is counted, so a rate can exceed that step's. An H atom that splits off an arriving molecule on a metal is assumed not to return. The rate includes the wait for a molecule, so it can't exceed the collisions, and methods that all reach that limit may still differ on the barrier. Tunnelling, other conformers and a weakly bound molecule's free gliding are left out, so the spread isn't the whole error. These are single steps on an ideal face, and not rates of growth.", "celsius": [150, 250, 350, 450], "gas_pressure_Pa": 10, "log10_collisions_with_a_site_per_second": [4.3, 4.2, 4.2, 4.1], "the_whole_molecule": {"vibrations": "calculated", "entropy_of_adsorption_J_per_mol_K_at_250_C_and_1_bar": -216, "desorption": {"log10_prefactor_per_second_at_250_C": 19.3, "arrhenius_activation_energy_eV_at_250_C": {"r²SCAN+rVV10": 1.06, "rev-vdW-DF2": 0.71, "optB88-vdW": 0.95}, "log10_rate_constant_per_second": {"r²SCAN+rVV10": [6.6, 9.0, 10.7, 11.8], "rev-vdW-DF2": [10.7, 12.4, "at once", "at once"], "optB88-vdW": [7.9, 10.1, 11.6, 12.6], "spread": [4.1, 3.4, null, null]}}, "log10_share_of_sites_taken_if_it_did_not_react": {"r²SCAN+rVV10": [-2.3, -4.8, -6.5, -7.7], "rev-vdW-DF2": [-6.5, -8.2, -9.3, -10.1], "optB88-vdW": [-3.7, -5.9, -7.4, -8.4], "spread": [4.2, 3.4, 2.8, 2.4]}}, "reactions": [{"equation": "SiMe₂(C₂H₄CF₃)(NMe₂) → C₇H₁₅F₃NSi* + H*, by C–H scission", "note": "By r²SCAN+rVV10 at 150 °C its H could return within a second, so its rate holds only if that H is carried off.", "vibrations": "calculated", "over_its_transition_state_from_the_bound_molecule": {"log10_prefactor_per_second_at_250_C": 13.4, "arrhenius_activation_energy_eV_at_250_C": {"r²SCAN+rVV10": 0.89, "rev-vdW-DF2": 0.76, "optB88-vdW": 0.84}, "log10_rate_constant_per_second": {"r²SCAN+rVV10": [2.8, 4.8, 6.2, 7.2], "rev-vdW-DF2": [4.3, 6.0, 7.2, 8.1], "optB88-vdW": [3.4, 5.3, 6.6, 7.6], "spread": [1.5, 1.2, 1.0, 0.9]}}, "log10_reverse_rate_constant_per_second": {"r²SCAN+rVV10": [9.7, 10.4, 10.8, 11.2], "rev-vdW-DF2": [10.9, 11.4, 11.7, 11.9], "optB88-vdW": [10.8, 11.3, 11.6, 11.8], "spread": [1.2, 1.0, 0.9, 0.7]}, "log10_chance_that_a_colliding_molecule_reacts_before_it_leaves": {"r²SCAN+rVV10": [-3.8, -4.2, -4.4, -4.6], "rev-vdW-DF2": [-6.4, -6.4, -6.3, -6.2], "optB88-vdW": [-4.5, -4.8, -5.0, -5.1], "spread": [2.6, 2.2, 1.9, 1.6]}, "log10_rate_per_site_per_second_if_it_were_the_only_reaction": {"r²SCAN+rVV10": [0.5, 0.0, -0.3, -0.4], "rev-vdW-DF2": [-2.2, -2.2, -2.1, -2.0], "optB88-vdW": [-0.3, -0.6, -0.8, -0.9], "spread": [2.7, 2.2, 1.8, 1.6]}}, {"equation": "SiMe₂(C₂H₄CF₃)(NMe₂) → SiMe₂(C₂H₄CF₃)* + NMe₂*", "note": "By r²SCAN+rVV10 at 250 °C its product mostly falls back, so its rate rests on the assumed further step, and would be higher if that is quicker, as when its parts move apart on the metal or one of them desorbs.", "vibrations": "calculated and estimated", "over_its_transition_state_from_the_bound_molecule": {"log10_prefactor_per_second_at_250_C": 13.4, "log10_rate_constant_per_second": {"r²SCAN+rVV10": [-7.2, -3.3, -0.6, 1.3], "rev-vdW-DF2": [-7.2, -3.3, -0.6, 1.3], "optB88-vdW": [-8.2, -4.1, -1.3, 0.8], "spread": [1.0, 0.8, 0.7, 0.5]}}, "log10_rate_per_site_per_second_if_it_were_the_only_reaction": {"r²SCAN+rVV10": [-9.6, -8.9, -9.8, -10.5], "rev-vdW-DF2": [-13.8, -13.3, -13.6, -13.8], "optB88-vdW": [-11.9, -11.9, -12.4, -12.7], "spread": [4.2, 4.4, 3.8, 3.3]}}]}, "notes_on_the_results": {"doubts": ["The bound molecule comes within 2.6 Å of its periodic image, so its energy includes that contact."]}, "run_times": ["placing of the adsorbate's starts, by geometry alone: 5 s on 4 vCPUs (AMD EPYC).", "relaxations with a learned potential, and not DFT, 2 runs (92 atoms): 4 to 33 s each on one shared H100.", "anneals by molecular dynamics, and relaxations with a learned potential, and not DFT, 3 runs (92 atoms): 16 to 75 s each on one shared H100.", "search for poses with the learned potential PET-MAD-S 1.6.0 and D3 (92 atoms): 1,497 s on 16 vCPUs (AMD EPYC).", "r²SCAN+rVV10 relaxation, with the learned potential PET-MAD choosing the steps, 9 runs (64 to 92 atoms): 93 to 1,235 s each on 16 vCPUs (AMD EPYC, Intel Xeon).", "r²SCAN+rVV10 single point, with a search for lower electronic states, 10 runs (64 to 92 atoms): 604 to 3,084 s each on 16 vCPUs (AMD EPYC, Intel Xeon).", "r²SCAN+rVV10 relaxation of a molecule in the DFT code, with the learned potential PET-MAD choosing the steps (28 atoms): 38 s on 16 vCPUs (AMD EPYC).", "r²SCAN+rVV10 single point of a molecule in the DFT code, with a search for lower electronic states (28 atoms): 46 s on 16 vCPUs (AMD EPYC).", "search for the step's paths with the learned potential PET-MAD and D3(BJ), 2 runs (92 atoms): 3,361 to 3,966 s each on 16 vCPUs (AMD EPYC).", "r²SCAN+rVV10 search for saddles and their ends in the DFT code, with the learned potential PET-MAD choosing the steps, 2 runs (92 atoms): 2,837 to 5,602 s each on 32 vCPUs (AMD EPYC, Intel Xeon).", "rev-vdW-DF2 single point of a molecule in the DFT code, with a search for lower electronic states (28 atoms): 48 s on 16 vCPUs (Intel Xeon).", "optB88-vdW single point of a molecule in the DFT code, with a search for lower electronic states (28 atoms): 66 s on 16 vCPUs (AMD EPYC).", "RPBE single point of a molecule in the DFT code, with a search for lower electronic states (28 atoms): 12 s on 16 vCPUs (AMD EPYC).", "rev-vdW-DF2 single point, with a search for lower electronic states, 2 runs (64 to 92 atoms): 406 to 488 s each on 16 vCPUs (AMD EPYC, Intel Xeon).", "optB88-vdW single point, with a search for lower electronic states, 2 runs (64 to 92 atoms): 259 to 1,132 s each on 16 vCPUs (AMD EPYC, Intel Xeon).", "RPBE single point, with a search for lower electronic states, 2 runs (64 to 92 atoms): 323 to 461 s each on 16 vCPUs (AMD EPYC).", "rev-vdW-DF2 single points on 3 structures in the DFT code, with a search for lower electronic states, 2 runs (92 atoms): 1,366 to 4,934 s each on 16 vCPUs (AMD EPYC, Intel Xeon).", "optB88-vdW single points on 3 structures in the DFT code, with a search for lower electronic states, 2 runs (92 atoms): 1,122 to 3,782 s each on 16 vCPUs (AMD EPYC, Intel Xeon).", "RPBE single points on 3 structures in the DFT code, with a search for lower electronic states, 2 runs (92 atoms): 1,847 to 4,919 s each on 16 vCPUs (Intel Xeon).", "r²SCAN+rVV10 force constants by finite differences in the DFT code, 7 runs (28 to 92 atoms): 1,976 to 19,931 s each on 16 vCPUs (AMD EPYC, Intel Xeon)."]}